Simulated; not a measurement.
{"material": "amorphous SiO₂/largely crystalline HfO₂ with an oxide layer of 75% Sn and 25% Ag", "family": "dipole layers between amorphous silica and largely crystalline hafnia", "design": {"dopant": "Sn", "codopant": "Ag", "share": 25}, "added_cations_1e14_per_cm2": {"Ag": 1.81, "Sn": 5.44}, "method": "Learned potentials made this structure. NEP89 quenched the two films, and PET-MAD relaxed them, and then, with every mass set to 25 u, melted the middle of the stack at 5000 K, held it at 3200 K for 4.5 ps, cooled it to 1400 K in 9 ps and then to 100 K, and relaxed it. r²SCAN at 500 eV (PAW, Γ point, dipole correction) then relaxed it for up to 12 steps, towards 0.12 eV/Å. Atoms tagged 0 stayed where the potentials put them, and those tagged 2 moved as one body. The undoped stacks' and crystalline oxides' values were calculated beforehand in the DFT code, with the same PAW files. A threshold shift is the vacuum step of a blank, which is the same stack with a layer of HfO₂, less this stack's.", "check_against_measurements": "This method missed its check: for six elements, differences between mean shifts were 0.32 V off, where 0.25 was allowed and predicting no change gives 0.44. That supports a large change's direction, and not its size. The other quantities are unchecked. No measured shift was compared for Ag. No measured shift was compared for Sn.", "limits": "There is no silicon channel, gate metal or fixed charge, and the layer was put at the interface by hand. The potentials have no explicit long-range electrostatics. PET-MAD's energies favour large dipoles more than r²SCAN's do, so it probably exaggerates differences between layers. The slab's free faces can set its gap. The melt's height is fixed by an assumed volume for each oxide, which the added thickness mostly repeats.", "note": "This is one small glass. Its step scatters from glass to glass by 0.6 to 1.2 V, depending on the layer, so only the mean of many is a prediction. A state's shares are as the DFT code divides it among the atoms, and another division would give other shares.", "zero_of_the_shifts": "The blank only adds HfO₂ to HfO₂, which should shift nothing, yet its vacuum step lies 0.26 ± 0.05 V from that of the stack with no layer, for an unknown cause. So the zero of these shifts is unsure by about that much, and those from the blank were mostly more negative than the measured ones. This layer's mean shift is negative from the blank and positive from the stack with no layer, so the calculation doesn't show which way it moves a threshold.", "threshold_shift_of_all_cells_V": {"mean": -0.268, "standard_error": 0.071, "cells": 116, "mean_from_the_stack_with_no_layer": 0.018}, "left_out_of_the_mean_because": "the gap was under 0.2 eV", "r2SCAN": {"vacuum_step_hafnia_less_silica_eV": 0.552, "slab_gap_eV": 0.007, "highest_filled_state_shares": {"Si": 0.0, "O": 0.92, "Hf": 0.05, "Ag": 0.02, "Sn": 0.02}, "lowest_empty_state_shares": {"Si": 0.03, "O": 0.49, "Hf": 0.0, "Ag": 0.24, "Sn": 0.24}, "threshold_shift_V": -0.948, "largest_force_left_eV_per_angstrom": 0.054, "dopants": {"Ag": {"effective_coordination_number": 2.12, "oxygen_bond_angstrom": 2.213, "share_of_its_oxygens_on_Si": 1.0, "share_of_its_oxygens_on_Hf": 0.0}, "Sn": {"effective_coordination_number": 4.62, "oxygen_bond_angstrom": 2.029, "share_of_its_oxygens_on_Si": 0.54, "share_of_its_oxygens_on_Hf": 0.38}}, "Si_O_Si_bridges": 40, "oxygens_on_one_Si": 16, "O_O_bonds": 0}, "structure_from_the_learned_potentials": {"cell_angstrom": [10.5, 10.5, 30.0], "elements": "Si O O Si Si Si Si O O Si Si O Si O O O O O O Si O O Si O O O O Si O Si O Si O O O O O O Si O O O Si O Si O Si Si O Si O Si Si O O Si O O O O O O O Si O Si O O O O O O O O O O Hf O O O O O O Hf Hf O Hf Hf Hf Hf O Hf O O Hf Hf Hf O O O O O O Hf Hf O O O O O O O Hf O O Hf O O O O O Hf O Hf O O O O O O O Hf O Hf O Hf Hf O O O Hf O Hf Hf Ag O Ag O O O O Sn Sn Sn O O Sn O Sn O O O Sn O O", "tags": "111001111100101010001101100110101000101010111000011100101001101101110101111211211211111112111211211121221121112122111221211122121221121121112211111111111111111111111", "positions_angstrom": [[0.001, 9.367, 16.149], [4.962, 4.687, 14.514], [5.532, 8.071, 18.683], [3.596, 3.694, 6.588], [5.059, 10.08, 8.408], [7.826, 2.588, 12.211], [1.303, 3.319, 15.198], [1.219, 9.804, 15.197], [1.453, 1.71, 12.037], [3.508, 5.988, 11.105], [6.963, 6.134, 8.176], [6.933, 4.547, 8.466], [10.121, 5.203, 16.667], [4.485, 0.013, 5.198], [7.588, 3.593, 13.435], [4.47, 0.942, 7.712], [5.46, 9.113, 12.152], [0.477, 1.61, 7.855], [4.698, 9.013, 7.26], [1.615, 8.083, 7.047], [4.353, 4.757, 10.506], [10.219, 5.791, 9.335], [4.222, 6.594, 6.541], [0.243, 4.074, 11.4], [7.836, 3.466, 10.819], [10.227, 4.294, 7.197], [6.672, 10.283, 8.575], [4.15, 8.916, 11.203], [2.548, 4.433, 14.993], [5.058, 1.201, 6.195], [6.85, 1.3, 12.21], [3.952, 9.093, 5.797], [10.03, 10.465, 9.679], [4.401, 7.62, 5.26], [2.312, 8.982, 5.838], [0.42, 6.954, 6.975], [0.318, 3.745, 16.415], [8.428, 6.353, 7.473], [4.31, 3.377, 9.654], [5.656, 6.439, 7.284], [2.726, 8.959, 12.06], [4.059, 3.789, 8.136], [3.062, 2.0, 11.898], [3.272, 2.359, 10.338], [7.168, 3.235, 9.369], [4.502, 2.638, 5.744], [7.608, 0.792, 7.676], [0.862, 3.185, 7.672], [8.03, 2.126, 8.547], [9.829, 7.133, 14.205], [9.364, 10.496, 16.577], [0.814, 4.889, 10.131], [9.959, 5.845, 7.714], [2.048, 3.235, 6.572], [0.641, 7.618, 13.402], [10.395, 0.1, 8.109], [6.194, 6.242, 12.151], [1.39, 3.783, 9.099], [3.802, 5.15, 5.94], [4.311, 9.788, 9.819], [6.018, 8.089, 16.156], [8.996, 0.065, 7.247], [0.437, 3.329, 13.853], [3.568, 4.623, 13.691], [0.916, 9.347, 7.848], [0.255, 2.764, 12.356], [5.72, 2.607, 9.7], [4.146, 7.383, 10.646], [6.688, 1.162, 6.36], [1.982, 5.902, 10.571], [2.917, 7.122, 7.456], [3.359, 3.326, 12.784], [3.86, 7.521, 21.493], [1.539, 3.855, 20.11], [8.486, 10.324, 19.52], [6.842, 0.275, 24.802], [6.786, 6.429, 17.328], [6.567, 0.047, 17.506], [8.772, 6.052, 23.162], [1.264, 1.016, 18.136], [9.614, 2.573, 19.857], [10.036, 4.011, 22.421], [3.89, 2.532, 20.531], [6.588, 9.701, 19.522], [9.941, 7.553, 19.013], [3.404, 9.956, 17.406], [2.164, 9.744, 19.146], [5.297, 6.772, 20.327], [0.289, 2.403, 21.499], [5.369, 5.852, 23.672], [9.386, 5.452, 20.038], [5.722, 2.142, 21.596], [7.198, 10.02, 14.355], [3.682, 9.443, 23.63], [4.114, 8.069, 16.857], [10.424, 5.938, 21.777], [7.708, 7.63, 22.456], [3.388, 10.077, 20.627], [4.117, 2.136, 17.506], [1.526, 1.12, 20.52], [6.754, 4.853, 24.646], [3.852, 5.308, 20.055], [0.474, 7.552, 22.926], [5.602, 9.894, 23.612], [2.264, 5.86, 18.933], [6.539, 8.372, 20.985], [7.516, 2.718, 22.712], [6.354, 6.052, 21.922], [3.948, 9.72, 14.677], [2.021, 1.932, 15.456], [2.094, 2.515, 22.547], [0.999, 6.8, 20.13], [2.846, 0.586, 22.374], [6.167, 7.922, 23.782], [6.676, 3.057, 19.942], [6.196, 2.004, 18.154], [5.594, 0.873, 19.736], [6.487, 0.307, 21.995], [4.728, 4.138, 22.649], [9.437, 8.402, 15.252], [3.615, 6.583, 24.174], [3.049, 4.132, 21.691], [5.075, 1.625, 15.016], [9.611, 1.046, 18.488], [8.65, 9.309, 23.073], [9.994, 0.843, 22.517], [8.198, 7.954, 17.766], [9.006, 2.439, 24.751], [2.869, 7.744, 18.527], [1.942, 5.678, 22.139], [4.562, 1.329, 23.198], [8.216, 4.136, 19.184], [4.631, 6.044, 17.2], [8.284, 0.967, 23.633], [0.463, 8.713, 17.538], [10.297, 9.297, 21.923], [8.408, 4.094, 23.847], [9.19, 7.735, 20.982], [0.356, 9.283, 19.929], [6.801, 5.703, 19.219], [2.565, 7.71, 22.93], [1.56, 9.642, 22.678], [2.518, 2.455, 19.028], [4.352, 4.185, 16.547], [0.964, 9.604, 10.948], [8.604, 6.729, 13.229], [8.364, 10.179, 11.13], [3.979, 0.806, 12.368], [2.694, 4.164, 17.78], [10.139, 5.903, 15.215], [2.956, 7.34, 15.424], [7.259, 7.744, 11.372], [5.578, 0.293, 13.506], [3.529, 0.794, 15.94], [8.207, 2.3, 17.836], [3.365, 5.915, 12.747], [7.551, 9.397, 16.174], [6.098, 3.873, 17.313], [6.968, 5.421, 13.723], [0.489, 6.064, 17.738], [8.688, 5.081, 17.411], [7.256, 5.846, 15.535], [2.321, 8.552, 14.028], [6.909, 7.037, 9.504], [9.354, 1.969, 12.267]]}, "structure_after_r2SCAN": {"cell_angstrom": [10.5, 10.5, 30.0], "elements": "Si O O Si Si Si Si O O Si Si O Si O O O O O O Si O O Si O O O O Si O Si O Si O O O O O O Si O O O Si O Si O Si Si O Si O Si Si O O Si O O O O O O O Si O Si O O O O O O O O O O Hf O O O O O O Hf Hf O Hf Hf Hf Hf O Hf O O Hf Hf Hf O O O O O O Hf Hf O O O O O O O Hf O O Hf O O O O O Hf O Hf O O O O O O O Hf O Hf O Hf Hf O O O Hf O Hf Hf Ag O Ag O O O O Sn Sn Sn O O Sn O Sn O O O Sn O O", "tags": "111001111100101010001101100110101000101010111000011100101001101101110101111211211211111112111211211121221121112122111221211122121221121121112211111111111111111111111", "positions_angstrom": [[0.223, 9.421, 15.992], [5.157, 4.706, 14.375], [5.834, 8.056, 18.513], [3.596, 3.694, 6.588], [5.059, 10.08, 8.408], [7.985, 2.589, 12.141], [1.525, 3.331, 15.148], [1.43, 9.836, 15.023], [1.59, 1.696, 12.042], [3.563, 5.99, 11.032], [6.963, 6.134, 8.176], [6.933, 4.547, 8.466], [10.385, 5.278, 16.541], [4.485, 0.013, 5.198], [7.739, 3.563, 13.382], [4.47, 0.942, 7.712], [5.665, 9.076, 11.98], [0.477, 1.61, 7.855], [4.698, 9.013, 7.26], [1.615, 8.083, 7.047], [4.419, 4.752, 10.474], [10.226, 5.792, 9.34], [4.222, 6.594, 6.541], [0.377, 4.114, 11.434], [7.939, 3.497, 10.773], [10.227, 4.294, 7.197], [6.672, 10.283, 8.575], [4.267, 8.884, 11.132], [2.745, 4.454, 14.913], [5.058, 1.201, 6.195], [7.023, 1.283, 12.089], [3.952, 9.093, 5.797], [10.052, 10.456, 9.697], [4.401, 7.62, 5.26], [2.312, 8.982, 5.838], [0.42, 6.954, 6.975], [0.571, 3.803, 16.366], [8.428, 6.353, 7.473], [4.351, 3.368, 9.635], [5.656, 6.439, 7.284], [2.893, 8.986, 12.018], [4.059, 3.789, 8.136], [3.193, 1.987, 11.865], [3.309, 2.347, 10.296], [7.195, 3.244, 9.367], [4.502, 2.638, 5.744], [7.608, 0.792, 7.676], [0.862, 3.185, 7.672], [8.03, 2.126, 8.547], [10.012, 7.168, 14.063], [9.597, 10.565, 16.368], [0.858, 4.914, 10.117], [9.959, 5.845, 7.714], [2.048, 3.235, 6.572], [0.83, 7.652, 13.273], [10.395, 0.1, 8.109], [6.296, 6.224, 12.127], [1.39, 3.783, 9.099], [3.802, 5.15, 5.94], [4.303, 9.8, 9.795], [6.3, 8.106, 15.989], [8.996, 0.065, 7.247], [0.591, 3.304, 13.847], [3.73, 4.64, 13.604], [0.916, 9.347, 7.848], [0.406, 2.77, 12.349], [5.763, 2.606, 9.72], [4.244, 7.363, 10.568], [6.688, 1.162, 6.36], [2.046, 5.936, 10.48], [2.917, 7.122, 7.456], [3.526, 3.325, 12.718], [4.149, 7.596, 21.279], [1.87, 3.844, 20.008], [8.844, 10.288, 19.304], [7.189, 0.266, 24.677], [7.09, 6.456, 17.213], [6.842, 0.076, 17.315], [9.119, 6.042, 23.036], [1.566, 1.04, 18.013], [9.98, 2.532, 19.714], [10.383, 4.002, 22.295], [4.251, 2.544, 20.388], [6.938, 9.669, 19.331], [10.237, 7.608, 18.891], [3.698, 9.958, 17.274], [2.457, 9.743, 18.998], [5.669, 6.761, 20.172], [0.631, 2.404, 21.381], [5.716, 5.843, 23.546], [9.698, 5.418, 19.932], [6.093, 2.131, 21.469], [7.41, 9.994, 14.148], [4.029, 9.434, 23.504], [4.406, 8.073, 16.723], [10.759, 5.924, 21.651], [8.055, 7.621, 22.33], [3.75, 10.003, 20.498], [4.413, 2.131, 17.395], [1.961, 1.095, 20.394], [7.101, 4.844, 24.52], [4.167, 5.357, 19.951], [0.821, 7.543, 22.8], [5.949, 9.885, 23.486], [2.558, 5.878, 18.814], [6.888, 8.368, 20.82], [7.863, 2.709, 22.587], [6.673, 6.064, 21.788], [4.186, 9.732, 14.568], [2.263, 1.95, 15.385], [2.441, 2.506, 22.421], [1.284, 6.784, 19.995], [3.193, 0.577, 22.249], [6.514, 7.913, 23.656], [7.014, 3.067, 19.818], [6.51, 2.016, 18.026], [5.974, 0.849, 19.598], [6.834, 0.298, 21.869], [5.075, 4.129, 22.523], [9.646, 8.428, 15.128], [3.962, 6.574, 24.048], [3.402, 4.12, 21.572], [5.312, 1.656, 14.889], [9.925, 1.068, 18.303], [8.998, 9.3, 22.948], [10.342, 0.834, 22.392], [8.472, 7.995, 17.653], [9.354, 2.43, 24.626], [3.133, 7.762, 18.38], [2.29, 5.668, 22.014], [4.909, 1.32, 23.073], [8.544, 4.13, 19.055], [4.933, 6.061, 17.044], [8.631, 0.958, 23.507], [0.699, 8.824, 17.404], [10.642, 9.282, 21.829], [8.755, 4.085, 23.721], [9.523, 7.732, 20.86], [0.715, 9.264, 19.831], [7.103, 5.698, 19.081], [2.912, 7.701, 22.804], [1.908, 9.632, 22.552], [2.851, 2.464, 18.915], [4.634, 4.199, 16.438], [1.079, 9.642, 10.942], [8.754, 6.821, 13.071], [8.452, 10.221, 11.119], [4.162, 0.809, 12.281], [3.001, 4.183, 17.675], [10.338, 5.926, 15.057], [3.197, 7.329, 15.321], [7.317, 7.718, 11.371], [5.75, 0.306, 13.424], [3.79, 0.824, 15.848], [8.512, 2.331, 17.696], [3.449, 5.928, 12.672], [7.808, 9.423, 15.992], [6.378, 3.878, 17.178], [7.109, 5.383, 13.659], [0.774, 6.156, 17.577], [8.961, 5.142, 17.294], [7.543, 5.886, 15.401], [2.526, 8.532, 13.957], [6.947, 7.086, 9.494], [9.508, 1.977, 12.196]]}, "run_times": ["melt and quench of 2 cells with the learned potential PET-MAD, 64 runs (165 atoms): 2,189 to 5,012 s each on 4 vCPUs (AMD EPYC, Intel Xeon).", "r²SCAN relaxation, 127 runs (165 atoms): 136 to 1,533 s each on 16 vCPUs (AMD EPYC, Intel Xeon).", "HSE06 single point, 4 runs (165 atoms): 758 to 1,166 s each on 16 vCPUs (Intel Xeon)."]}